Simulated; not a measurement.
{"formula": "Al11O15N", "space_group": "P1", "property": "point defect", "of": {"defect": "O vacancy", "site": ["O", "1a", 0.4975, 0.9958, 0.2508]}, "method": {"name": "DD-RSH-CAM supercell at one k-point, with the atoms held where r²SCAN left them after a search in PBEsol, and corrected for its size", "program": "VASP 6.6.1, with our DFT code for the band gap and the permittivities, and pydefect 0.10.1 for the correction", "known_error": "Seven anion vacancies' levels were 0.2 eV from measured ones on average."}, "notes": ["But for a few atoms, the crystal's cell is nearly 2 copies of a smaller one. The smaller cell's bands and phonon branches are folded into this one's zone, so a gap may be direct, or a state or mode lie at Γ, only by that folding.", "In our tests on nine oxides of Zn, Cd or main-group metals, DD-RSH-CAM's gap was always wider than the measured one, by 0.7 eV on average. So this gap may be too wide, and levels may lie nearer one edge or both than is given.", "The remaining notes are on the crystal's structure and ground state.", "The gap in r²SCAN is typically 20 to 30% too narrow, by our tests."], "caution": "Some of these results are doubtful; see the notes after them.", "structure": {"cell": {"a": 5.58, "b": 5.642, "c": 7.872, "alpha": 89.85, "beta": 88.84, "gamma": 89.77}, "sites": [["Al", "1a", 0, 0, 0], ["Al", "1a", 0.0009, 0.4875, 0.0002], ["Al", "1a", 0.0145, 0.2455, 0.6168], ["Al", "1a", 0.0311, 0.7396, 0.3555], ["Al", "1a", 0.2668, 0.2421, 0.2382], ["Al", "1a", 0.2721, 0.7498, 0.7372], ["Al", "1a", 0.5007, 0.745, 0.1191], ["Al", "1a", 0.5196, 0.236, 0.8568], ["Al", "1a", 0.5343, 0.002, 0.4844], ["Al", "1a", 0.5328, 0.4884, 0.4743], ["Al", "1a", 0.7596, 0.7499, 0.738], ["O", "1a", 0.0163, 0.9745, 0.7453], ["O", "1a", 0.0171, 0.5157, 0.7461], ["O", "1a", 0.035, 0.4869, 0.2278], ["O", "1a", 0.0365, 0.9951, 0.2283], ["O", "1a", 0.242, 0.7405, 0.978], ["O", "1a", 0.2484, 0.2436, 0.9927], ["O", "1a", 0.2812, 0.2465, 0.4818], ["O", "1a", 0.283, 0.7342, 0.4968], ["O", "1a", 0.497, 0.4889, 0.245], ["O", "1a", 0.4975, 0.9958, 0.2508], ["O", "1a", 0.5161, 0.5079, 0.7297], ["O", "1a", 0.7531, 0.2488, 0.4987], ["O", "1a", 0.7619, 0.7383, 0.4896], ["O", "1a", 0.7754, 0.7425, 0.9853], ["O", "1a", 0.7877, 0.2458, 0.972], ["N", "1a", 0.5149, 0.9737, 0.727]], "relaxed_in": "r²SCAN", "starting_structure": "a calculated one from the Materials Project"}, "values": {"host_band_gap_eV": 7.74, "stable_charges": [2, 1, 0], "further_charges_may_be_stable": true, "transition_levels": [{"charges": "+2/+1", "above_valence_band_eV": 3.77, "below_conduction_band_eV": 3.98}, {"charges": "+1/0", "above_valence_band_eV": 4.21, "below_conduction_band_eV": 3.54}]}, "ground_state": {"method": "r²SCAN", "program": "our DFT code", "energy_above_hull_meV_per_atom": 53, "magnetic_order": "none"}, "notes_on_the_results": {"notes": ["Charges from +2 to 0 were calculated, in a supercell of 108 atoms whose images lie 11.1 Å apart. There, at one mean-value k-point, away from Γ, VASP relaxed nine defect structures with PBEsol, and then, with r²SCAN, the best at each charge that the defect held. A relaxation stops, often at its first step in the second functional, once it is predicted to gain under 4 meV more in the first or 8 meV in the second, and that gain is counted. One that runs out of steps may have up to 50 meV left. The size correction (after Kumagai and Oba) uses a static permittivity of 8.5 to 9.1 by axis. Of three sites it is on the one that is lowest at a charge of +2, by 1.01 and 1.48 eV in PBEsol. Its other charges were started only there, and on another site its levels may differ. Of the 15 sites that O has, only three were calculated.", "VASP then ran DD-RSH-CAM on three of the defect's structures and on the perfect cell, with the atoms held. Those are the states that were stable in r²SCAN or might become so, and the hybrid hasn't tested any other charge. The valence-band top is the perfect cell's highest level, moved by r²SCAN's step from its k-point to the true top, and the gap of 7.7 eV is DD-RSH-CAM's by our DFT code. DD-RSH-CAM's share of exact exchange falls from 100% at short range to 32% at long range, which is the inverse of the crystal's electronic permittivity, and is half way between at 0.3 Å.", "As the Fermi level rises through the gap, the defect's charge goes from +2 to +1, then 0. (+2/+1) lies 3.77 eV above the valence-band top and 3.98 eV below the conduction-band bottom. (+1/0) lies 4.21 eV above the valence-band top and 3.54 eV below the conduction-band bottom. No negative state was found to be stable in the gap.", "Counting from the valence-band top, the study from r²SCAN's energies, in HSE06's gap of 6.0 eV, has (+2/+1) at 2.49 eV; (+1/0) at 3.06 eV. That puts (+2/+1) 3.47 eV and (+1/0) 2.89 eV below HSE06's conduction-band bottom.", "At a charge of +2, its 3 nearest Al (at first 1.76 to 1.89 Å away) move by 0.3 to 0.9 Å outwards. At a charge of +1, with one unpaired electron and 36% of the atoms' spin on one Al, its 3 nearest Al (at first 1.76 to 1.89 Å away) move about 0.15 Å outwards. At a charge of 0, its 3 nearest Al (at first 1.76 to 1.89 Å away) move by up to 0.2 Å inwards.", "No run was made at a negative charge, since the search stops where PBEsol shows no level of the defect's own for more electrons, so such a state isn't ruled out."]}, "run_times": {"this_property": ["Our DFT code, r²SCAN DFPT permittivity and Born charges with their ground state (27 atoms, 36 k-points, further k-points of its own for the field's response): 20 s on 16 vCPUs (AMD EPYC).", "Our DFT code, RPA@r²SCAN dielectric matrix at one q-point with its ground state (27 atoms, 2 k-points, 1,034 empty bands, 150 eV screening cutoff): 26 s on 16 vCPUs (AMD EPYC).", "Our DFT code, DD-RSH-CAM single point (27 atoms, 24 k-points): 88 s on 16 vCPUs (AMD EPYC).", "Our DFT code, DD-RSH-CAM's screened stand-in single point with band energies (27 atoms, 24 k-points, bands at 1 k-point): 1.9 min on 16 vCPUs (AMD EPYC).", "Our DFT code, r²SCAN single point (27 atoms, 36 k-points): 31 s on 4 vCPUs (Intel Xeon Platinum 8375C).", "Our DFT code, HSE06 single point with band energies (27 atoms, 24 k-points, bands at 1 k-point): 1.7 min on 16 vCPUs (AMD EPYC).", "Our DFT code, r²SCAN single point with band energies (27 atoms, 72 k-points, bands at 4 k-points): 13 s on 16 vCPUs (AMD EPYC).", "Our DFT code, r²SCAN DFPT Γ-point phonons, permittivity and Born charges with their ground state (27 atoms, 36 k-points, further k-points of its own for the field's response): 62 s on 16 vCPUs (AMD EPYC).", "pydefect, finite-size charge corrections, 10 runs: 2 s each on 4 vCPUs, summing to 20 s.", "Its runs, timed or not, include those on the perfect crystal, and the semilocal search for the defect's structures."]}}